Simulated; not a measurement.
{"formula": "CeOBr2", "space_group": "P6_3/mmc", "property": "refractive index and optical absorption", "method": {"name": "r²SCAN+rVV10 by independent particles, moved to HSE06's gap, without excitons, local fields, phonons or spin–orbit coupling", "program": "dft", "known_error": "In our tests on 54 crystals with direct gaps over 1.2 eV, it missed the refractive index measured below the gap by 3% on average, while Abbe numbers were about a quarter too high, and absorption near the edge was often only half the measured."}, "notes": ["Local fields would lower the index and the absorption most for light polarised perpendicular to its layers. In our tests on four layered semiconductors, that index less the one within the layers was 0.2 to 0.6 too high, so a large birefringence may be half the real one, and a small one many times too small or of the wrong sign. r²SCAN+rVV10 misplaces the f levels of Ce, so the transitions from or to them are unreliable.", "The onsets share the error of HSE06's gap. In our three tests on gaps that end in an empty f level, HSE06 without spin–orbit coupling lay 0 to 1.1 eV above the measured optical gap.", "Coordinates of k are in the reciprocal axes of the conventional cell."], "caution": "Some of these results are doubtful; see the notes after them.", "structure": {"cell": {"a": 3.865, "c": 14.518}, "sites": [["Ce", "2b", 0, 0, 0.25], ["O", "2c", "1/3", "2/3", 0.25], ["Br", "4f", "1/3", "2/3", 0.6056]], "relaxed_in": "r²SCAN+rVV10", "starting_structure": "a calculated one, made by putting other elements into a structure from the Materials Project or the Crystallography Open Database and relaxing it with the learned potential PET-OMat"}, "values": {"refractive_index_at_long_wavelengths": 2.49, "electronic_permittivity": 6.22, "refractive_index_at_589_nm": 3.53, "refractive_index_at_589_nm_by_polarisation": {"across c": 3.68, "along c": 3.22}, "birefringence_at_long_wavelengths": 0.133, "birefringence_at_589_nm": 0.458, "abbe_number": null, "onset_of_direct_absorption_at_1_per_μm_eV": 2.05, "onset_above_band_gap_eV": 0.08, "onset_of_direct_absorption_at_10_per_μm_eV": 2.16, "direct_absorption_at_589_nm_per_μm": 5.4, "efficiency_of_an_ideal_solar_cell_0.5_μm_thick_by_direct_absorption_percent": 20.5}, "ground_state": {"method": "r²SCAN+rVV10", "program": "dft", "energy_above_hull_meV_per_atom": 5, "magnetic_order": "none"}, "notes_on_the_results": {"notes": ["Every transition is moved up by 0.91 eV, which makes the least direct gap 2.05 eV, as in HSE06. The band gap in HSE06 is 1.97 eV, and without phonons nothing is absorbed between the two.", "The transition across r²SCAN+rVV10's least direct gap, at a point near k = (0.06, 0, 0), is weak: its Kane energy 2|p|²/m is 0.12 eV, as a mean over polarisations (0.16 across c and 0.05 along c). Several states lie at each end, and the Kane energy is summed over those at one end. No transition at that point up to 3.0 eV higher has a mean Kane energy of 1 eV.", "Up to 9 eV, the mean ε₂, smoothed by 0.1 eV, has peaks of 7.6 at 2.5 eV, 5.9 at 3.4 eV, 1.1 at 5.9 eV and 6.3 at 8.0 eV.", "Light of 589 nm lies above the direct gap, so the index there is the real part of a complex one, which we haven't tested and which can change fast with the wavelength. The mean index doesn't rise from 656 nm to 486, where it is 3.00 and 2.79, so it has no Abbe number.", "Sunlight (AM1.5G) offers 15.2 mA/cm² above the band gap of 1.97 eV, of which a film 500 nm thick on a mirror, with no reflection at its front, absorbs 13.3 by direct transitions. With only the radiative loss of a perfect absorber with that gap, a film's efficiency would be 20.5%.", "Spin–orbit coupling, which is left out, narrows the least direct gap by 0.25 eV, and may move the onsets by as much. The absorption at 589 nm could then be much stronger.", "The remaining notes are on the crystal's structure and ground state.", "The crystal lies 5 meV per atom above another structure of this formula, one built by analogy with a form of CeBr₂Cl, in space group P2_1/m.", "At its size, the gap in r²SCAN+rVV10 is typically 20 to 40% too narrow, by our tests, and can be under half the real one."]}, "run_times": {"this_property": ["HSE06 single point with band energies (8 atoms, 98 k-points, bands at 5 k-points): 61 s on 16 vCPUs (Intel Xeon).", "r²SCAN+rVV10 single point with independent-particle optics (8 atoms, 98 k-points, 92 bands, k·p interpolation between the k-points): 54 s on 4 vCPUs (Intel Xeon).", "r²SCAN+rVV10 single point with independent-particle optics (8 atoms, 98 k-points, 1 k-point for the optics, 37 empty bands): 17 s on 4 vCPUs (Intel Xeon).", "Together these used 21 vCPU-minutes."]}}